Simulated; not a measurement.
{"formula": "YCd2NpO6", "space_group": "R3", "property": "Bader charges", "method": {"name": "r²SCAN+U (U = 1 eV on Np), with Bader's analysis of the density", "program": "our DFT code", "known_error": "In our tests on over 100 crystals, our DFT code's and VASP's mean charges of an element differed by 0.01 e in the median, and by about 0.3 e at most, in perchlorates, where our DFT code's match a calculation with all the electrons."}, "notes": ["A Bader charge is not an oxidation state: in a salt it's usually smaller, and in an alloy it also counts how the atoms share the space.", "Our own script averages the atoms' charges, and gives any maximum of the density on a bond between two like atoms of a non-metal or metalloid to those atoms.", "The values leave out spin–orbit coupling.", "The remaining notes are on the crystal's structure and ground state.", "The ground state's moments on neptunium are the spins alone, without the orbital moments that spin–orbit coupling brings. The real moments on neptunium, and their order, may be quite different, or they may vanish.", "With spin–orbit coupling a gap in r²SCAN+U is usually too narrow, so it needn't be nearer the real one than the gap without.", "r²SCAN+U can choose the wrong magnetic order, or give one to a crystal that really has none."], "caution": "The crystal's structure or ground state is in some doubt; see the notes after the results.", "values": {"mean_charges_e": {"Y": 2.26, "Cd": 1.29, "Np": 2.71, "O": -1.26}, "mean_basin_volumes_Å3": {"Y": 12.4, "Cd": 15.4, "Np": 15.0, "O": 14.1}}, "structure": {"cell": {"a": 5.706, "c": 15.213}, "sites": [["Y", "3a", 0, 0, 0], ["Cd", "3a", 0, 0, 0.216], ["Cd", "3a", 0, 0, 0.7215], ["Np", "3a", 0, 0, 0.5046], ["O", "9b", 0.0101, 0.3768, 0.7648], ["O", "9b", 0.0205, 0.7193, 0.5952]], "relaxed_in": "r²SCAN+U (U = 1 eV on Np)", "starting_structure": "a calculated one from the Alexandria database"}, "ground_state": {"method": "r²SCAN+U", "program": "our DFT code", "energy_above_hull_meV_per_atom": 74, "magnetic_order": "ferromagnetic", "kind_of_order_is_decided_in_this_method": false}, "notes_on_the_results": {"notes": ["The remaining notes are on the crystal's structure and ground state.", "The magnetic order is undecided, since the lowest states are too close to rank with confidence.", "The gap depends on the order: in r²SCAN+U and on the same k-points, another state, with opposed spins and no net moment, has a gap that is 0.10 eV wider."]}, "run_times": {"this_property": ["Our DFT code, r²SCAN+U single point with Bader charges (10 atoms, 392 k-points, spin-polarised): 38 s on 16 vCPUs (Intel Xeon)."]}}